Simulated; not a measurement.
{"formula": "K6Yb3P5S20", "space_group": "C2/c", "property": "magnetic order and moments", "units": {"net spin moment": "μB per formula unit", "spin moment of Yb": "μB"}, "notes": ["An atom's calculated moment is the spin within a sphere whose radius is about 0.4 of its shortest bond. That isn't what is measured: in an ionic crystal it leaves out part of the ion's spin, a tenth in one test. So no difference from a measured moment is worked out.", "A ground state's magnetic order is among collinear orders.", "A ground state's net spin moment is of the spins alone.", "A ground state's spin moment of Yb is of the spin within an atomic sphere.", "The starting structure is a measured one from the Crystallography Open Database, with 136 atoms in the primitive cell.", "Each ground state has the lowest of a few collinear magnetic orders, which needn't be the real crystal's.", "A method without structure_from relaxed the crystal itself. Its time sums all of its runs on this crystal, with any search of magnetic orders. A method with structure_from starts from that ground state, whose runs its time leaves out, and so does one with relaxed_again_from, which then relaxes the crystal by its own method. Runs on elements and free atoms, which many crystals share, are mostly left out too. Machines differ, so like runs' times can differ severalfold. K-points are counted before symmetry."], "notes_on_several_methods": [{"methods": ["LDA", "BLYP", "PBE", "PBEsol", "revPBE", "RPBE", "PBE+D3", "revPBE+D3", "r²SCAN+D4"], "note": "The ground state's runs didn't search the filling of the open d or f shell, so a state of lower energy, perhaps with a gap, may have been missed."}], "calculated": {"the local density approximation": [{"method": "LDA", "program": "our DFT code", "qualified_as": {"magnetic order": "undecided"}, "values": {"magnetic order": "ferromagnetic", "net spin moment": 3.0, "spin moment of Yb": 0.59}, "vCPU_hours": 6290, "longest_run": "Our DFT code, LDA single point (136 atoms, 12 k-points, spin-polarised, light settings): 16 h on 32 vCPUs (Intel Xeon)"}], "GGAs": [{"method": "BLYP", "program": "our DFT code", "qualified_as": {"magnetic order": "undecided"}, "values": {"magnetic order": "ferromagnetic", "net spin moment": 3.0, "spin moment of Yb": 0.55}, "vCPU_hours": 6301, "longest_run": "Our DFT code, BLYP relaxation (136 atoms, 12 k-points, spin-polarised, 11 steps): 10 h on 32 vCPUs (AMD EPYC)"}, {"method": "PBE", "program": "our DFT code", "qualified_as": {"magnetic order": "undecided"}, "values": {"magnetic order": "ferromagnetic", "net spin moment": 3.0, "spin moment of Yb": 0.58}, "vCPU_hours": 6198, "longest_run": "Our DFT code, PBE relaxation (136 atoms, 12 k-points, spin-polarised, 10 steps): 8.8 h on 32 vCPUs (AMD EPYC)"}, {"method": "PBEsol", "program": "our DFT code", "qualified_as": {"magnetic order": "undecided"}, "values": {"magnetic order": "ferromagnetic", "net spin moment": 3.0, "spin moment of Yb": 0.6}, "vCPU_hours": 6710, "longest_run": "Our DFT code, PBEsol relaxation (136 atoms, 12 k-points, spin-polarised, 8 steps): 18 h on 32 vCPUs (Intel Xeon)"}, {"method": "revPBE", "program": "our DFT code", "qualified_as": {"magnetic order": "undecided"}, "values": {"magnetic order": "ferromagnetic", "net spin moment": 3.0, "spin moment of Yb": 0.56}, "vCPU_hours": 7124, "longest_run": "Our DFT code, revPBE relaxation (136 atoms, 12 k-points, spin-polarised, 11 steps): 9.8 h on 32 vCPUs (AMD EPYC)"}, {"method": "RPBE", "program": "our DFT code", "qualified_as": {"magnetic order": "undecided"}, "values": {"magnetic order": "ferromagnetic", "net spin moment": 3.0, "spin moment of Yb": 0.55}, "vCPU_hours": 6713, "longest_run": "Our DFT code, RPBE relaxation (136 atoms, 12 k-points, spin-polarised, 10 steps): 9.7 h on 32 vCPUs (AMD EPYC)"}], "GGAs with dispersion forces": [{"method": "PBE+D3", "program": "our DFT code", "qualified_as": {"magnetic order": "undecided"}, "values": {"magnetic order": "ferromagnetic", "net spin moment": 3.0, "spin moment of Yb": 0.6}, "vCPU_hours": 6919, "longest_run": "Our DFT code, PBE+D3 single point, with its SCF unconverged (136 atoms, 30 k-points, spin-polarised): 10 h on 32 vCPUs (Intel Xeon)"}, {"method": "revPBE+D3", "program": "our DFT code", "qualified_as": {"magnetic order": "undecided"}, "caution": "Some of these results are doubtful; see the notes after them.", "values": {"magnetic order": "ferromagnetic", "net spin moment": 3.0, "spin moment of Yb": 0.6}, "vCPU_hours": 7703, "longest_run": "Our DFT code, revPBE+D3 relaxation (136 atoms, 12 k-points, spin-polarised, 12 steps): 15 h on 32 vCPUs (Intel Xeon)", "notes_on_the_results": {"notes": ["Its relaxation moved far from the starting structure, so its bonding may differ from the real crystal's."]}}], "meta-GGAs": [{"method": "r²SCAN+D3", "program": "our DFT code", "qualified_as": {"magnetic order": "undecided"}, "values": {"magnetic order": "ferrimagnetic", "net spin moment": 1.0, "spin moment of Yb": 0.75}, "vCPU_hours": 5063, "longest_run": "Our DFT code, r²SCAN+D3 single point (136 atoms, 12 k-points, spin-polarised): 17 h on 32 vCPUs (Intel Xeon)"}, {"method": "r²SCAN+D4", "program": "our DFT code", "qualified_as": {"magnetic order": "undecided"}, "caution": "Some of these results are doubtful; see the notes after them.", "values": {"magnetic order": "ferromagnetic", "net spin moment": 3.0, "spin moment of Yb": 0.75}, "vCPU_hours": 10310, "longest_run": "Our DFT code, r²SCAN+D4 relaxation (136 atoms, 12 k-points, spin-polarised, 22 steps): 19 h on 32 vCPUs (AMD EPYC)", "notes_on_the_results": {"notes": ["The rougher runs and the final ones disagree by far more than their k-points explain, so they probably reached different fillings of the orbitals. So the differences from parallel spins in the list aren't couplings of the spins and aren't counted as such, and the order is in doubt."]}}, {"method": "r²SCAN+rVV10", "program": "our DFT code", "qualified_as": {"magnetic order": "undecided"}, "caution": "Some of these results are doubtful; see the notes after them.", "values": {"magnetic order": "ferrimagnetic", "net spin moment": 0.99, "spin moment of Yb": 0.76}, "vCPU_hours": 5731, "longest_run": "Our DFT code, r²SCAN+rVV10 single point (136 atoms, 12 k-points, spin-polarised): 20 h on 32 vCPUs (Intel Xeon)", "notes_on_the_results": {"notes": ["The order that is lowest in the list has no final run to set against this one, so the pattern of the opposed spins is in doubt."]}}]}, "without_a_value": [{"methods": ["r²SCAN in our DFT code", "AM05 in VASP", "BEEF-vdW in VASP", "vdW-DF2 in VASP", "rev-vdW-DF2 in VASP", "optB86b-vdW in VASP", "optB88-vdW in VASP", "vdW-DF-cx in VASP", "vdW-DF3-opt2 in VASP", "rVV10 in VASP", "LAK in VASP", "PBEsol in VASP", "r²SCAN in VASP", "r²SCAN in ABINIT", "PBE in VASP", "SCAN in VASP", "revTPSS in VASP", "MS2 in VASP", "r²SCAN-L in VASP"], "why": "It gave no result. It was stopped before it finished."}, {"methods": ["HSE06 in our DFT code", "HSE06+D3 in our DFT code", "HSEsol in our DFT code", "PBE0 in our DFT code", "B3LYP in our DFT code", "r²SCAN0 in our DFT code"], "why": "It gave no result. For this cell, the hybrid's levels need more than 48 GiB of memory, and no run with more gave a result here."}, {"methods": ["r²SCANh in our DFT code"], "why": "It gave no result. The electrons did not reach self-consistency."}, {"methods": ["OFR2 in VASP"], "why": "Our set-up doesn't run it."}, {"methods": ["linear response for U and V", "linear response for U and V in r²SCAN"], "why": "It wasn't run, since the ground state that it starts from stopped without a result."}]}